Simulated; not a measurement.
{"formula": "Ti3Pd2Zn2", "space_group": "R-3m", "property": "magnetic moments under pressure", "method": {"name": "r²SCAN, from cells of slightly less and more volume with the shape and atoms relaxed, at 0 K", "program": "dft", "known_error": "In our tests of r²SCAN on three strongly magnetic metals, the net moment's fall with pressure was within 12% of the measured one in two of them, but three times too small in YFe₂, and in 29 crystals whose d ln m/d ln V was 1 or more, another meta-GGA found no magnetic order in half, and typically differed by a factor of two in the rest."}, "caution": "Some of these results are doubtful; see the notes after them.", "values": {"log_moment_slope_with_log_volume": 2.92, "hydrostatic_bulk_modulus_GPa": 134}, "structure": {"cell": {"a": 4.395, "c": 18.855}, "sites": [["Ti", "3a", 0, 0, 0], ["Ti", "6c", 0, 0, 0.1347], ["Pd", "6c", 0, 0, 0.424], ["Zn", "6c", 0, 0, 0.2801]], "relaxed_in": "r²SCAN", "starting_structure": "a calculated one from the Alexandria database"}, "ground_state": {"method": "r²SCAN", "program": "dft", "energy_above_hull_meV_per_atom": 70, "magnetic_order": "antiferromagnetic"}, "notes_on_the_results": {"notes": ["With 2% less and more volume (steps of 0.02 in ln V), and the shape and atoms relaxed, in the same magnetic order, the pressure changes by +2.81 and −2.55 GPa, which is a bulk modulus of 134 GPa. Each 1% of volume changes a by 0.31% and c by 0.38%.", "The integral of the spin density's size, which is 0.34 μB per atom, changes by −6.05% when squeezed and by +5.64% when stretched, so d ln m/d ln V is 2.92.", "Its elastic constants didn't settle whether the structure is mechanically stable, and these results are for it with its symmetry kept.", "The remaining notes are on the crystal's structure and ground state.", "Only some starts reach its moments, and DFT often gives such a metal moments that the real one lacks, so this one's may not be real.", "In its magnetic order, a distortion strains the crystal by up to 0.4% and shifts atoms by up to 0.02 Å, which is averaged out in the structure that is given."]}, "run_times": {"this_property": ["r²SCAN relaxation in a fixed cell, 9 runs (14 atoms, 420 k-points, spin-polarised): from 48 s (2 steps) to 3.4 min (3 steps) on 16 vCPUs, summing to 13 min."]}}